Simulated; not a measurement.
{"formula": "USI3", "space_group": "Imma", "property": "electric field gradients and quadrupole couplings", "method": {"name": "r²SCAN+rVV10", "program": "dft", "known_error": "In our tests on 74 crystals, none a known magnet or with a U, 83 quadrupole couplings lay typically 10% from the measured ones, but small ones can be far off, and in four salts with nearly degenerate d orbitals Fe's Mössbauer splittings were mostly 1.6 to 3 times too large."}, "notes": ["The gradients are for atoms at rest. Vzz is the tensor's principal value of largest size. A coupling is the size of eQVzz/h, for the isotope's tabulated quadrupole moment Q (Stone, IAEA, INDC(NDS)-0833, 2021). A site's number counts its element's sites in the structure's order.", "Spin–orbit coupling is left out, which can move the gradients at and beside U and I. In our tests it moved some heavy elements' by next to nothing, and Bi's in Bi₂Se₃ by over half.", "The gradients are those of the magnetic state, whose order, uneven filling of the orbitals or slight distortion can give a site a gradient or an asymmetry that the structure's symmetry forbids. Where it makes a site's atoms differ, the largest is given. An NQR line leaves out the hyperfine field of that order, which would split it.", "The remaining notes are on the crystal's structure and ground state.", "A partly filled 5f shell has several states in r²SCAN, and a calculation can end in one that is up to 0.1 eV per atom above the lowest, with another gap and another ranking of the magnetic orders.", "The ground state's moments on uranium are the spins alone, without the orbital moments that spin–orbit coupling brings. The real moments on uranium, and their order, may be quite different, or they may vanish.", "r²SCAN puts the filled 5f levels of uranium too high and the empty ones too low, so the real gap may be much wider than r²SCAN's, as it was by 1.5 to 2 eV in our tests of three dioxides.", "The ground state leaves out spin–orbit coupling, which may narrow its gap.", "r²SCAN+rVV10 can choose the wrong magnetic order, or give one to a crystal that really has none."], "values": {"sites": {"U": {"Vzz_1e21_V_per_m2": null}, "S": {"Vzz_1e21_V_per_m2": 1.71, "asymmetry": 0.71, "isotope": "33S", "quadrupole_coupling_size_MHz": 2.87, "highest_NQR_line_MHz": 1.55}, "I1": {"Vzz_1e21_V_per_m2": -20.7, "asymmetry": 0.14, "Vzz_axis": "along b", "isotope": "127I", "quadrupole_coupling_size_MHz": 345, "highest_NQR_line_MHz": 103}, "I2": {"Vzz_1e21_V_per_m2": 15.7, "asymmetry": 0.66, "Vzz_axis": "along b (towards a neighbouring U)", "isotope": "127I", "quadrupole_coupling_size_MHz": 261, "highest_NQR_line_MHz": 72.9}}}, "structure": {"cell": {"a": 8.315, "b": 11.707, "c": 8.303}, "sites": [["U", "4c", 0.25, 0.25, 0.25], ["S", "4e", 0, 0.25, 0.0705], ["I", "4e", 0, 0.25, 0.5204], ["I", "8g", 0.25, 0.0044, 0.25]], "relaxed_in": "r²SCAN+rVV10", "starting_structure": "a calculated one from the Alexandria database"}, "ground_state": {"method": "r²SCAN+rVV10", "program": "dft", "energy_above_hull_meV_per_atom": null, "magnetic_order": "antiferromagnetic", "kind_of_order_is_decided_in_this_method": null}, "notes_on_the_results": {"notes": ["In 10²¹ V/m², Vzz comes out as +38.3 (asymmetry 0.45) at U. That isn't given as a value, since the f shell may be partly filled, and this calculation can't be relied on for which of its orbitals are filled.", "By Löwdin's projections, I1's p orbital along the axis of Vzz holds 1.78 electrons, and the two across it 1.63 each on average; I2's p orbital along the axis of Vzz holds 1.60 electrons, and the two across it 1.76 each on average. These counts move charge from anions to cations, so they compare only between sites with like neighbours, and to about 0.03 electron. In our tests an imbalance of under 0.2 electron followed the gradient poorly.", "The remaining notes are on the crystal's structure and ground state.", "The gap can differ in other magnetic orders that lie close in energy.", "The f electrons can settle in several states here, and a plain start needn't reach the lowest. So after a first relaxation and search of the magnetic orders, the DFT code searched for it, on coarse settings and with no symmetry imposed. The r²SCAN+rVV10 structure and order were then found again, starting from that search's orbitals. A lower state may still exist, as in a larger cell. The crystal isn't compared with competing phases, since their orbitals weren't searched in that way. The ground state wasn't run with spin–orbit coupling."]}, "run_times": {"this_property": ["r²SCAN+rVV10 single point with electric field gradients (20 atoms, 64 k-points, spin-polarised): 25 min on 4 vCPUs (Intel Xeon).", "r²SCAN+rVV10 single point (20 atoms, 64 k-points, spin-polarised): 16 min on 4 vCPUs (Intel Xeon).", "Together these used 2.7 vCPU-hours."]}}